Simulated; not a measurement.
{"material": "amorphous SiO₂/largely crystalline HfO₂ with an oxide layer of 75% Ta and 25% Ce", "family": "dipole layers between amorphous silica and largely crystalline hafnia", "design": {"dopant": "Ce", "codopant": "Ta", "share": 75}, "added_cations_1e14_per_cm2": {"Ce": 1.81, "Ta": 5.44}, "method": "Learned potentials made this structure. NEP89 quenched the two films, and PET-MAD relaxed them, and then, with every mass set to 25 u, melted the middle of the stack at 5000 K, held it at 3200 K for 4.5 ps, cooled it to 1400 K in 9 ps and then to 100 K, and relaxed it. r²SCAN at 500 eV (PAW, Γ point, dipole correction) then relaxed it for up to 12 steps, towards 0.12 eV/Å. Atoms tagged 0 stayed where the potentials put them, and those tagged 2 moved as one body. The undoped stacks' and crystalline oxides' values were calculated beforehand in the DFT code, with the same PAW files. A threshold shift is the vacuum step of a blank, which is the same stack with a layer of HfO₂, less this stack's.", "check_against_measurements": "This method missed its check: for six elements, differences between mean shifts were 0.32 V off, where 0.25 was allowed and predicting no change gives 0.44. That supports a large change's direction, and not its size. The other quantities are unchecked. No measured shift was compared for Ce.", "limits": "There is no silicon channel, gate metal or fixed charge, and the layer was put at the interface by hand. The potentials have no explicit long-range electrostatics. PET-MAD's energies favour large dipoles more than r²SCAN's do, so it probably exaggerates differences between layers. The slab's free faces can set its gap. The melt's height is fixed by an assumed volume for each oxide, which the added thickness mostly repeats.", "note": "This is one small glass. Its step scatters from glass to glass by 0.6 to 1.2 V, depending on the layer, so only the mean of many is a prediction. A state's shares are as the DFT code divides it among the atoms, and another division would give other shares.", "zero_of_the_shifts": "The blank only adds HfO₂ to HfO₂, which should shift nothing, yet its vacuum step lies 0.26 ± 0.05 V from that of the stack with no layer, for an unknown cause. So the zero of these shifts is unsure by about that much, and those from the blank were mostly more negative than the measured ones.", "threshold_shift_of_all_cells_V": {"mean": -0.377, "standard_error": 0.063, "cells": 125, "mean_from_the_stack_with_no_layer": -0.113}, "r2SCAN": {"vacuum_step_hafnia_less_silica_eV": -2.074, "slab_gap_eV": 1.695, "highest_filled_state_shares": {"Si": 0.02, "O": 0.95, "Hf": 0.01, "Ta": 0.01, "Ce": 0.01}, "lowest_empty_state_shares": {"Si": 0.0, "O": 0.04, "Hf": 0.0, "Ta": 0.0, "Ce": 0.96}, "threshold_shift_V": -0.009, "largest_force_left_eV_per_angstrom": 0.175, "dopants": {"Ce": {"effective_coordination_number": 4.01, "oxygen_bond_angstrom": 2.15, "share_of_its_oxygens_on_Si": 0.25, "share_of_its_oxygens_on_Hf": 0.5}, "Ta": {"effective_coordination_number": 5.36, "oxygen_bond_angstrom": 1.966, "share_of_its_oxygens_on_Si": 0.35, "share_of_its_oxygens_on_Hf": 0.5}}, "Si_O_Si_bridges": 41, "oxygens_on_one_Si": 14, "O_O_bonds": 0}, "structure_from_the_learned_potentials": {"cell_angstrom": [10.5, 10.5, 30.0], "elements": "Si Si Si O O Si O Si O O O O O Si O Si O Si O O O Si O O Si O O O O O Si Si Si O Si Si O Si O O O O Si O Si O O O O O Si Si O O O Si Si O O O Si O O Si O O O O O O O O Hf O O O Hf O O O O O O O O O O O Hf Hf O O O O Hf O Hf Hf Hf Hf Hf O O O O Hf O Hf O Hf Hf O O O O Hf O O Hf O Hf Hf Hf O O Hf Hf O Hf Hf O O O O Hf O O O O O O O O O O Ta O Ce O Ta Ta O O O O O Ta O O O Ce Ta O O O Ta O O O O O", "tags": "100000100111101010100010000011111100110000011010001111111110111101101000122212212212222111111221112121211212122211211122211221112212212111221221111111111111111111111111111", "positions_angstrom": [[2.487, 2.195, 11.342], [4.351, 6.326, 8.973], [2.448, 8.462, 8.124], [2.838, 4.144, 6.284], [7.627, 9.33, 5.426], [5.653, 1.527, 7.874], [5.164, 0.74, 9.198], [7.677, 0.293, 6.121], [6.146, 0.677, 6.554], [0.324, 7.589, 13.861], [8.436, 7.303, 12.732], [3.886, 6.527, 10.514], [2.956, 8.057, 12.548], [7.079, 5.138, 6.227], [7.88, 9.231, 10.861], [1.261, 4.443, 6.534], [2.009, 3.35, 10.31], [0.442, 7.311, 6.475], [4.49, 9.166, 10.78], [1.574, 8.473, 6.741], [0.241, 3.421, 5.733], [9.214, 2.897, 6.049], [6.183, 2.726, 13.261], [8.537, 1.519, 5.39], [8.112, 7.9, 6.056], [5.745, 7.101, 8.815], [7.882, 7.853, 7.677], [10.353, 6.924, 7.926], [9.907, 3.993, 10.364], [7.577, 0.732, 12.42], [0.424, 7.198, 9.485], [8.527, 0.186, 11.225], [4.646, 2.239, 13.419], [1.148, 5.901, 10.112], [7.291, 6.694, 8.666], [4.309, 4.074, 6.963], [9.094, 2.852, 12.629], [8.486, 7.772, 11.157], [3.362, 9.729, 8.472], [4.557, 2.524, 7.275], [8.149, 4.062, 5.665], [8.451, 0.153, 7.539], [8.473, 1.536, 8.407], [7.849, 6.671, 10.152], [3.968, 10.365, 9.823], [7.405, 5.312, 7.818], [1.463, 8.416, 9.383], [3.285, 7.091, 8.039], [7.002, 2.208, 8.477], [9.685, 7.836, 5.622], [4.228, 7.757, 11.558], [8.552, 4.734, 15.95], [4.074, 2.964, 14.764], [2.904, 0.83, 10.568], [10.128, 5.303, 12.634], [9.64, 6.531, 13.568], [0.331, 0.744, 12.976], [8.785, 1.131, 9.932], [1.377, 10.129, 13.446], [4.376, 4.826, 8.397], [9.2, 4.218, 11.817], [3.824, 2.754, 12.098], [7.664, 4.761, 11.833], [0.879, 4.352, 9.751], [0.984, 4.418, 8.154], [10.014, 10.487, 11.804], [5.676, 6.566, 19.03], [9.368, 2.627, 7.647], [10.004, 7.755, 10.667], [7.318, 6.586, 5.492], [1.026, 5.926, 5.896], [5.529, 4.662, 6.037], [1.41, 9.7, 20.572], [3.892, 6.38, 22.787], [6.379, 1.134, 24.546], [3.892, 9.88, 22.789], [6.77, 2.874, 20.417], [6.422, 6.381, 22.59], [1.174, 6.376, 22.611], [1.497, 2.094, 15.145], [6.378, 4.632, 24.544], [3.58, 1.126, 24.607], [8.321, 2.735, 18.937], [8.819, 8.128, 24.61], [1.134, 4.627, 24.567], [6.379, 8.137, 24.54], [9.149, 2.873, 22.795], [0.108, 9.981, 19.038], [6.745, 9.879, 20.469], [4.116, 8.143, 19.247], [5.338, 8.193, 20.975], [7.902, 4.889, 20.187], [7.856, 8.237, 20.329], [6.421, 9.887, 22.586], [2.431, 6.378, 24.19], [7.953, 1.041, 20.663], [1.354, 6.368, 20.484], [9.476, 4.552, 18.946], [10.266, 1.125, 23.09], [3.38, 1.224, 15.521], [7.672, 9.878, 24.174], [9.099, 5.945, 14.98], [1.176, 9.878, 22.609], [4.325, 0.685, 13.801], [7.861, 0.056, 18.389], [2.431, 2.876, 24.19], [6.078, 5.944, 15.011], [10.264, 4.625, 23.092], [2.653, 8.128, 20.706], [7.672, 6.378, 24.177], [2.431, 9.878, 24.191], [9.148, 9.876, 22.793], [0.162, 8.066, 21.025], [10.28, 0.917, 17.162], [6.424, 2.876, 22.587], [1.571, 2.911, 20.55], [2.971, 6.356, 19.085], [4.437, 5.106, 17.3], [7.672, 2.875, 24.176], [3.579, 8.127, 24.606], [5.01, 4.63, 23.071], [4.187, 4.609, 19.292], [6.88, 6.574, 20.602], [1.176, 2.872, 22.608], [3.894, 2.879, 22.791], [5.819, 6.529, 16.9], [4.051, 1.216, 19.067], [0.334, 5.999, 18.745], [5.009, 8.131, 23.068], [5.011, 1.13, 23.07], [2.782, 7.0, 15.015], [1.135, 8.129, 24.567], [8.818, 4.625, 24.608], [0.008, 4.536, 20.871], [10.265, 8.128, 23.092], [5.43, 4.589, 20.927], [5.325, 1.169, 20.854], [3.053, 2.985, 19.13], [1.135, 1.129, 24.567], [8.821, 1.124, 24.609], [2.587, 4.673, 20.817], [9.149, 6.377, 22.798], [3.578, 4.629, 24.605], [7.924, 3.594, 14.983], [0.287, 2.77, 18.898], [1.98, 8.451, 14.088], [2.556, 1.002, 20.527], [6.122, 5.252, 13.153], [1.244, 1.94, 12.345], [9.405, 1.139, 19.231], [6.585, 10.359, 16.966], [5.484, 2.832, 18.933], [10.476, 1.19, 20.899], [2.329, 1.34, 17.42], [0.87, 8.221, 16.933], [4.853, 0.786, 16.956], [7.991, 1.878, 13.91], [5.382, 9.858, 18.939], [5.454, 7.168, 12.408], [9.723, 1.043, 14.16], [2.332, 6.295, 16.924], [0.86, 2.653, 16.753], [2.396, 9.81, 15.66], [1.899, 4.163, 16.954], [7.764, 5.389, 17.232], [1.25, 9.954, 17.337], [2.67, 9.661, 18.681], [6.596, 8.575, 16.622], [9.77, 3.946, 16.766], [7.294, 0.763, 15.477], [4.154, 7.719, 17.243]]}, "structure_after_r2SCAN": {"cell_angstrom": [10.5, 10.5, 30.0], "elements": "Si Si Si O O Si O Si O O O O O Si O Si O Si O O O Si O O Si O O O O O Si Si Si O Si Si O Si O O O O Si O Si O O O O O Si Si O O O Si Si O O O Si O O Si O O O O O O O O Hf O O O Hf O O O O O O O O O O O Hf Hf O O O O Hf O Hf Hf Hf Hf Hf O O O O Hf O Hf O Hf Hf O O O O Hf O O Hf O Hf Hf Hf O O Hf Hf O Hf Hf O O O O Hf O O O O O O O O O O Ta O Ce O Ta Ta O O O O O Ta O O O Ce Ta O O O Ta O O O O O", "tags": "100000100111101010100010000011111100110000011010001111111110111101101000122212212212222111111221112121211212122211211122211221112212212111221221111111111111111111111111111", "positions_angstrom": [[2.609, 2.19, 11.351], [4.351, 6.326, 8.973], [2.448, 8.462, 8.124], [2.838, 4.144, 6.284], [7.627, 9.33, 5.426], [5.653, 1.527, 7.874], [5.205, 0.712, 9.186], [7.677, 0.293, 6.121], [6.146, 0.677, 6.554], [0.5, 7.429, 13.735], [8.53, 7.187, 12.738], [3.944, 6.503, 10.546], [3.119, 8.054, 12.639], [7.079, 5.138, 6.227], [7.982, 9.178, 10.877], [1.261, 4.443, 6.534], [2.099, 3.346, 10.335], [0.442, 7.311, 6.475], [4.531, 9.144, 10.742], [1.574, 8.473, 6.741], [0.241, 3.421, 5.733], [9.214, 2.897, 6.049], [6.404, 2.748, 13.179], [8.537, 1.519, 5.39], [8.112, 7.9, 6.056], [5.745, 7.101, 8.815], [7.882, 7.853, 7.677], [10.353, 6.924, 7.926], [9.986, 3.9, 10.287], [7.712, 0.642, 12.424], [0.461, 7.157, 9.474], [8.647, 0.128, 11.208], [4.879, 2.219, 13.337], [1.222, 5.874, 10.097], [7.291, 6.694, 8.666], [4.309, 4.074, 6.963], [9.196, 2.783, 12.566], [8.534, 7.703, 11.172], [3.362, 9.729, 8.472], [4.557, 2.524, 7.275], [8.149, 4.062, 5.665], [8.451, 0.153, 7.539], [8.473, 1.536, 8.407], [7.833, 6.654, 10.159], [4.009, 10.346, 9.805], [7.405, 5.312, 7.818], [1.475, 8.397, 9.39], [3.285, 7.091, 8.039], [7.002, 2.208, 8.477], [9.685, 7.836, 5.622], [4.297, 7.768, 11.564], [8.911, 4.553, 15.91], [4.375, 2.881, 14.74], [2.99, 0.829, 10.571], [10.224, 5.202, 12.514], [9.791, 6.411, 13.49], [0.492, 0.639, 12.962], [8.814, 1.101, 9.924], [1.427, 9.983, 13.555], [4.376, 4.826, 8.397], [9.283, 4.127, 11.728], [3.967, 2.769, 12.082], [7.755, 4.673, 11.713], [0.959, 4.323, 9.743], [0.984, 4.418, 8.154], [10.155, 10.451, 11.757], [6.15, 6.351, 18.895], [9.368, 2.627, 7.647], [10.042, 7.654, 10.674], [7.318, 6.586, 5.492], [1.026, 5.926, 5.896], [5.529, 4.662, 6.037], [1.928, 9.47, 20.398], [4.541, 6.16, 22.659], [7.028, 0.914, 24.418], [4.541, 9.66, 22.66], [7.373, 2.707, 20.307], [7.071, 6.16, 22.461], [1.824, 6.156, 22.482], [1.891, 1.884, 15.065], [7.028, 4.412, 24.415], [4.229, 0.906, 24.479], [8.881, 2.561, 18.87], [9.468, 7.908, 24.481], [1.783, 4.407, 24.438], [7.028, 7.917, 24.411], [9.798, 2.653, 22.667], [0.532, 9.735, 18.901], [7.311, 9.65, 20.32], [4.628, 7.91, 19.104], [5.922, 7.978, 20.842], [8.498, 4.708, 20.108], [8.407, 8.016, 20.142], [7.07, 9.667, 22.457], [3.08, 6.157, 24.062], [8.558, 0.799, 20.569], [1.951, 6.158, 20.37], [10.08, 4.357, 18.907], [10.916, 0.905, 22.961], [3.814, 1.088, 15.475], [8.321, 9.658, 24.046], [9.381, 5.752, 14.913], [1.825, 9.658, 22.481], [4.631, 0.648, 13.669], [8.295, -0.114, 18.294], [3.08, 2.656, 24.061], [6.405, 5.791, 14.814], [10.913, 4.405, 22.964], [3.243, 7.937, 20.622], [8.321, 6.158, 24.048], [3.08, 9.657, 24.062], [9.798, 9.656, 22.665], [0.743, 7.841, 20.889], [10.653, 0.763, 17.101], [7.073, 2.656, 22.459], [2.18, 2.655, 20.398], [3.488, 6.141, 18.975], [4.9, 4.898, 17.162], [8.321, 2.654, 24.048], [4.228, 7.907, 24.478], [5.659, 4.41, 22.942], [4.741, 4.427, 19.156], [7.406, 6.372, 20.44], [1.825, 2.652, 22.479], [4.544, 2.659, 22.663], [6.291, 6.317, 16.71], [4.715, 1.086, 18.978], [0.869, 5.858, 18.643], [5.658, 7.911, 22.94], [5.661, 0.91, 22.941], [2.992, 6.712, 14.867], [1.784, 7.909, 24.439], [9.467, 4.404, 24.479], [0.626, 4.314, 20.752], [10.914, 7.908, 22.964], [6.028, 4.396, 20.798], [5.951, 0.974, 20.718], [3.622, 2.774, 18.952], [1.785, 0.909, 24.438], [9.471, 0.904, 24.48], [3.187, 4.429, 20.679], [9.798, 6.157, 22.669], [4.227, 4.409, 24.476], [8.222, 3.357, 15.092], [0.83, 2.563, 18.8], [2.092, 8.332, 14.214], [3.167, 0.731, 20.317], [6.142, 5.242, 12.889], [1.414, 1.848, 12.379], [9.935, 0.929, 19.134], [6.999, 10.132, 16.897], [6.082, 2.673, 18.825], [11.11, 0.961, 20.765], [2.671, 1.085, 17.321], [1.174, 8.21, 16.283], [5.278, 0.64, 16.931], [8.173, 1.802, 13.878], [5.848, 9.635, 18.823], [5.615, 7.223, 12.322], [9.919, 1.032, 14.138], [2.816, 6.072, 16.779], [1.245, 2.484, 16.642], [2.943, 9.682, 15.564], [2.342, 3.939, 16.874], [8.101, 5.244, 17.14], [1.644, 9.791, 17.163], [2.948, 9.186, 18.464], [7.042, 8.356, 16.515], [10.194, 3.834, 16.708], [7.564, 0.57, 15.402], [4.603, 7.494, 17.089]]}, "run_times": ["melt and quench of 2 cells with the learned potential PET-MAD, 64 runs (171 atoms): 2,213 to 5,624 s each on 4 vCPUs (AMD EPYC, Intel Xeon).", "r²SCAN relaxation, 128 runs (171 atoms): 453 to 12,162 s each on 16 vCPUs (AMD EPYC, Intel Xeon).", "HSE06 single point, 4 runs (171 atoms): 829 to 1,451 s each on 16 vCPUs (Intel Xeon)."]}